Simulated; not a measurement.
{"formula": "Sr2Ag2US6", "space_group": "C2/m", "property": "band gap", "method": {"name": "HSE06, without phonons or spin–orbit coupling, but for the values that name the coupling", "program": "dft", "known_error": "In our three tests on gaps that end in an empty f level, HSE06 without spin–orbit coupling lay 0 to 1.1 eV above the measured optical gap."}, "notes": ["The change that spin–orbit coupling makes to the gap is from HSE06 made self-consistent with it.", "Coordinates of k are in the reciprocal axes of the conventional cell."], "values": {"band_gap_eV": 1.55, "gap_type": "direct", "valence_top_at": "zone-boundary point k = (0, 1, 0.5)", "conduction_bottom_at": "zone-boundary point k = (0, 1, 0.5)", "least_direct_gap_eV": 1.55, "band_gap_with_spin_orbit_eV": 1.39, "gap_type_with_spin_orbit": "indirect, but nearly direct", "least_direct_gap_with_spin_orbit_eV": 1.4}, "structure": {"cell": {"a": 7.354, "b": 12.718, "c": 6.259, "beta": 103.42}, "sites": [["Ag", "4g", 0, 0.1205, 0], ["Sr", "4h", 0, 0.3317, 0.5], ["U", "2c", 0, 0, 0.5], ["S", "4i", 0.2505, 0, 0.2767], ["S", "8j", 0.1957, 0.1477, 0.7345]], "relaxed_in": "r²SCAN+rVV10", "starting_structure": "a calculated one from the Alexandria database"}, "ground_state": {"method": "r²SCAN+rVV10", "program": "dft", "energy_above_hull_meV_per_atom": 58, "band_gap_eV": 0.47, "band_gap_with_spin_orbit_eV": 0.33, "magnetic_order": "none"}, "notes_on_the_results": {"notes": ["The coupling changes the ground state's gap by at most a third, and on average narrows its direct gaps by under a third of the least one, so the bands are taken not to be inverted by it."]}, "run_times": {"this_property": ["HSE06 single point with band energies, 3 runs (11 atoms): from 99 s (20 k-points, bands at 5 k-points) to 6.4 min (75 k-points, bands at 7 k-points) on 16 vCPUs (Intel Xeon), summing to 10 min.", "HSE06+SOC single point with band energies (11 atoms, 36 k-points, bands at 1 k-point): 7.8 min on 32 vCPUs (AMD EPYC).", "Together these used 6.9 vCPU-hours."]}}